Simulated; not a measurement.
{"formula": "ScTiAl2", "space_group": "P4/mmm", "property": "plasma frequency and Fermi velocity", "method": {"name": "r²SCAN", "program": "The DFT code and BoltzTraP2 26.3.1", "known_error": "In our tests on 28 metals, its plasma frequencies missed the measured ones by 13% in the median and were mostly too high, most of all in the magnets Fe and FeSn, at 1.7 and 2.6 times the measured."}, "notes": ["BoltzTraP2 interpolated the bands from 654 irreducible k-points. The sums over the Fermi surface are at 300 K, without spin–orbit coupling. The plasma frequency is Drude's, unscreened. All electrons are taken to have one mean free path λ, which isn't calculated. Correlations that make electrons heavier are left out.", "These are the figures of the magnetic order that is given, and can change much with that order."], "caution": "The crystal's structure or ground state is in some doubt; see the notes after the results.", "values": {"plasma_frequency_eV": 4.37, "rms_fermi_velocity_1e5_m_per_s": 4.06, "resistivity_times_mean_free_path_1e-16_ohm_m2": 11.6, "lowest_plasma_frequency_eV": 4.16, "highest_plasma_frequency_eV": 4.47, "resistivity_times_mean_free_path_along_best_axis_1e-16_ohm_m2": 11.3, "resistivity_times_mean_free_path_along_worst_axis_1e-16_ohm_m2": 12.1, "spin_polarisation_of_current_percent": 4}, "structure": {"cell": {"a": 2.916, "c": 8.273}, "sites": [["Sc", "1a", 0, 0, 0], ["Ti", "1b", 0, 0, 0.5], ["Al", "2h", 0.5, 0.5, 0.2642]], "relaxed_in": "r²SCAN", "starting_structure": "a calculated one from the Alexandria database"}, "ground_state": {"method": "r²SCAN", "program": "dft", "energy_above_hull_meV_per_atom": 25, "magnetic_order": "ferrimagnetic", "kind_of_order_is_decided_in_this_method": false}, "notes_on_the_results": {"notes": ["The plasma frequency is 4.47 eV in the ab plane and 4.16 along c, with a root mean square of 4.37.", "The resistivity times λ is 11.3 × 10⁻¹⁶ Ω m² in the ab plane and 12.1 along c, with a harmonic mean of 11.6.", "The mean plasma frequency is 3.16 eV for the spin of the positive moments and 3.02 eV for the spin of the negative moments, which add in squares. In these sums the two spins have 0.50 and 0.28 states per eV and atom, with root-mean-square velocities of 3.65 and 4.71 × 10⁵ m/s. With one relaxation time, the current's spin polarisation is 4%, in favour of the spin of the positive moments.", "The remaining notes are on the crystal's structure and ground state.", "DFT often gives a metal weak moments that the real one lacks, so this one's may not be real."]}, "run_times": {"this_property": ["r²SCAN single point with band energies, 5 runs (4 atoms, 3,072 k-points, spin-polarised): from 12 s (bands at 105 k-points) to 18 s (bands at 654 k-points) on 16 vCPUs (AMD EPYC), summing to 68 s.", "BoltzTraP2, band interpolation and Boltzmann transport, 3 runs (4 atoms, 9 bands): from 9 s (105 irreducible k-points) to 12 s (654 irreducible k-points) on 4 vCPUs (AMD EPYC), summing to 32 s.", "Together these used 20 vCPU-minutes."]}}